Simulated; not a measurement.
{"formula": "C5H16CdCl2O9P2", "space_group": "P-1", "property": "refractive index and optical absorption", "method": {"name": "r²SCAN+rVV10 by independent particles, moved to HSE06's gap, without excitons, local fields, phonons or spin–orbit coupling", "program": "dft", "known_error": "In our tests on 54 crystals with direct gaps over 1.2 eV, it missed the refractive index measured below the gap by 3% on average, while Abbe numbers were about a quarter too high, and absorption near the edge was often only half the measured."}, "notes": ["Local fields would lower the index and the absorption most for light polarised perpendicular to its chains.", "The onsets share the error of HSE06's gap. In our tests on 19 crystals other than halides to which it gave over 6 eV, HSE06 missed the measured gap, mostly an edge of absorption, by 0.65 eV on average, and was usually too narrow.", "Coordinates of k are in the reciprocal axes of the conventional cell.", "The remaining notes are on the crystal's structure and ground state.", "The gap in r²SCAN+rVV10 is typically 20 to 30% too narrow, by our tests."], "structure": {"cell": {"a": 7.393, "b": 8.484, "c": 11.646, "alpha": 98.88, "beta": 98.37, "gamma": 90.35}, "sites": [["Cd", "1a", 0, 0, 0], ["Cd", "1e", 0.5, 0.5, 0], ["H", "2i", -0.0156, 0.3198, 0.0475], ["H", "2i", 0.0393, 0.3865, 0.6384], ["H", "2i", 0.0252, 0.8164, 0.5468], ["H", "2i", 0.0255, 0.8075, 0.7939], ["H", "2i", 0.0953, 0.8897, 0.4248], ["H", "2i", 0.1222, 0.5432, 0.4696], ["H", "2i", 0.1524, 0.6932, 0.0701], ["H", "2i", 0.1551, 0.3313, 0.9084], ["H", "2i", 0.1734, 0.4714, 0.8414], ["H", "2i", 0.1951, 0.9226, 0.8086], ["H", "2i", 0.2588, 0.818, 0.5308], ["H", "2i", 0.2593, 0.1303, 0.666], ["H", "2i", 0.3475, 0.926, 0.2254], ["H", "2i", 0.4319, 0.0374, 0.5895], ["H", "2i", 0.4549, 0.2419, 0.6504], ["H", "2i", 0.4863, 0.1749, 0.852], ["C", "2i", 0.0968, 0.6346, 0.4133], ["C", "2i", 0.1204, 0.8001, 0.4829], ["C", "2i", 0.3968, 0.3376, 0.2684], ["C", "2i", 0.4063, 0.1256, 0.6636], ["C", "2i", 0.4937, 0.9133, 0.223], ["P", "2i", 0.227, 0.4854, 0.224], ["P", "2i", 0.4484, 0.1912, 0.1404], ["O", "2i", 0.0418, 0.4028, 0.1916], ["O", "2i", 0.0406, 0.7388, 0.0336], ["O", "2i", 0.0644, 0.9199, 0.8138], ["O", "2i", 0.2318, 0.6201, 0.334], ["O", "2i", 0.244, 0.3868, 0.8727], ["O", "2i", 0.2716, 0.1187, 0.0759], ["O", "2i", 0.3034, 0.5612, 0.1321], ["O", "2i", 0.4305, 0.9346, 0.7977], ["O", "2i", 0.4291, 0.7237, 0.9233], ["Cl", "2i", 0.3085, 0.2345, 0.3729], ["Cl", "2i", 0.394, 0.5599, 0.6625]], "relaxed_in": "r²SCAN+rVV10", "starting_structure": "a measured one from the Crystallography Open Database"}, "values": {"refractive_index_at_long_wavelengths": 1.6, "electronic_permittivity": 2.55, "refractive_index_at_589_nm": 1.61, "refractive_index_at_589_nm_by_polarisation": {"at 41° from b": 1.57, "at 30° from c": 1.6, "at 40° from a": 1.65}, "birefringence_at_long_wavelengths": 0.072, "birefringence_at_589_nm": 0.076, "abbe_number": 62, "onset_of_direct_absorption_at_1_per_μm_eV": 6.58, "onset_above_band_gap_eV": 0.4, "onset_of_direct_absorption_at_10_per_μm_eV": 7.27, "direct_absorption_at_589_nm_per_μm": 0, "efficiency_of_an_ideal_solar_cell_0.5_μm_thick_by_direct_absorption_percent": 0.0}, "ground_state": {"method": "r²SCAN+rVV10", "program": "dft", "energy_above_hull_meV_per_atom": 158, "magnetic_order": "none"}, "notes_on_the_results": {"notes": ["Every transition is moved up by 1.19 eV, which makes the least direct gap 6.24 eV, as in HSE06. The band gap in HSE06 is 6.17 eV, and without phonons nothing is absorbed between the two.", "The transition across r²SCAN+rVV10's least direct gap, at the zone-boundary point k = (0.5, 0.5, −0.5), is weak: its Kane energy 2|p|²/m is 0.02 eV, as a mean over polarisations. The first transition at that point whose mean Kane energy is 1 eV or more lies 1.93 eV higher.", "Direct absorption that is under 1 per μm, but can still matter in a thick piece, begins at the least direct gap of 6.24 eV.", "Some polarisation reaches 1 per μm at 6.56 eV, and at 6.78 eV all of them do, a spread of 0.22 eV. The first polarisation lies at 43° from a and the last nearly perpendicular to the ab plane, 63° apart.", "Up to 13 eV, the mean ε₂, smoothed by 0.1 eV, has peaks of 1.7 at 8.1 eV and 3.6 at 11.6 eV."]}, "run_times": {"this_property": ["HSE06 single point with band energies (70 atoms, 12 k-points, bands at 9 k-points): 37 s on 32 vCPUs (AMD EPYC).", "r²SCAN+rVV10 single point with independent-particle optics (70 atoms, 30 k-points, 305 bands, k·p interpolation between the k-points): 75 s on 16 vCPUs (AMD EPYC).", "r²SCAN+rVV10 single point with independent-particle optics (70 atoms, 30 k-points, 1 k-point for the optics, 115 empty bands): 52 s on 16 vCPUs (AMD EPYC).", "Together these used 54 vCPU-minutes."]}}